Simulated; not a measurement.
{"formula": "ZrTiZn2", "space_group": "P4/mmm", "property": "relaxed structure and formation energy", "method": {"name": "r²SCAN", "program": "dft", "known_error": "On alloys and other crystals with few anions or none in our tests, it missed measured formation enthalpies by 0.05 eV per atom and volumes by 1.5% on average. Its competing phases and elements may have used one too. Put on one zero, their energies agreed within 0.13 meV per atom in nine of ten, but about one magnetic run in fifty ended in another state."}, "notes": ["A learned potential took the relaxation's first steps, and DFT finished it. No distortion of lower symmetry was looked for, except any that an order of spins or orbitals brings, so the crystal may be unstable against one.", "The hull is built from a list of measured and predicted phases of these elements, in the same method. Most of those were relaxed by a learned potential and then loosely by DFT, which in a few left the potential's cell as it was.", "In our tests the cohesive energies of 22 transition metals missed by 0.4 eV per atom on average, and a compound carries its elements' errors in proportion.", "The states at the Fermi level are averaged over about 0.1 eV.", "The formation energy is relative to ω-Zr (lower in r²SCAN than its usual form), ω-Ti (lower in r²SCAN than its usual form) and hcp Zn."], "caution": "Some of these results are doubtful; see the notes after them.", "values": {"formation_energy_eV_per_atom": -0.274, "energy_above_hull_meV_per_atom": 19, "cohesive_energy_eV_per_atom": 3.6, "band_gap_eV": 0.0, "states_at_fermi_level_per_eV_per_atom": 0.18, "unenhanced_sommerfeld_coefficient_mJ_per_K2_per_mol_of_atoms": 0.44, "density_g_per_cm3": 6.69, "volume_Å3_per_atom": 16.74, "magnetic_order": "none", "dimensions_of_bonding": 3, "is_polar": false, "nearest_neighbours_Å": {"Ti–Zn": 2.7, "Zr–Zn": 2.89}, "neighbours": {"Zr": "8 Zn at 2.89 Å, 4 Zr at 3.21 Å and 2 Ti at 3.24 Å", "Ti": "8 Zn at 2.70 Å, 4 Ti at 3.21 Å and 2 Zr at 3.24 Å", "Zn": "4 Ti at 2.70 Å, 4 Zr at 2.89 Å and 5 Zn (1 at 2.92 and 4 at 3.21 Å)"}, "lowest_mixture_of_other_formulas": [{"formula": "TiZn", "space_group": "P4/mmm", "share_of_atoms": 0.5, "formation_energy_eV_per_atom": -0.263, "structure_is_by_analogy": true}, {"formula": "ZrZn", "space_group": "Pm-3m", "share_of_atoms": 0.5, "formation_energy_eV_per_atom": -0.322, "structure_is_from": "the Materials Project"}], "energy_above_that_mixture_meV_per_atom": 19}, "structure": {"cell": {"a": 3.214, "c": 6.481}, "sites": [["Zr", "1a", 0, 0, 0], ["Ti", "1b", 0, 0, 0.5], ["Zn", "2h", 0.5, 0.5, 0.2748]], "relaxed_in": "r²SCAN", "before_relaxation": {"source": "a calculated one from the Alexandria database", "space_group": "P4/mmm", "cell": {"a": 3.233, "c": 6.534}, "sites": [["Zr", "1a", 0, 0, 0], ["Ti", "1b", 0, 0, 0.5], ["Zn", "2h", 0.5, 0.5, 0.2738]]}}, "notes_on_the_results": {"notes": ["Learned potentials relaxed some other structures of this formula and put them higher, and DFT didn't calculate them, so one may still be lower. The nearest is in space group Fm-3m, and is estimated to lie about 15 meV per atom higher.", "The relaxed crystal is itself among the listed phases, one from Alexandria.", "No lower state came from starting with parallel or opposed spins.", "It has no gap, as the valence and conduction bands overlap, by at least 0.45 eV."]}, "run_times": {"relaxation_and_ground_state": ["The learned potential PET-MAD, first guess at the structure, which DFT may not use (4 atoms): 12 s on 4 vCPUs (Intel Xeon).", "r²SCAN single point, 10 runs: from 3 s (4 atoms, 512 k-points, light settings) to 20 s (8 atoms, 256 k-points, spin-polarised, light settings) on 4 vCPUs, summing to 1.7 min.", "r²SCAN relaxation, 2 runs (4 atoms): 5 s (512 k-points, 5 steps) and 13 s (3,150 k-points, 4 steps) on 4 vCPUs.", "r²SCAN single point with band energies, 3 runs (4 atoms, 648 k-points): from 4 s (bands at 7 k-points) to 10 s (bands at 277 k-points) on 4 vCPUs, summing to 21 s.", "r²SCAN single point with band energies (4 atoms, 648 k-points, bands at 933 k-points): 9 s on 16 vCPUs (AMD EPYC).", "Together these used 13 vCPU-minutes."]}}